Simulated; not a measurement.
{"material": "amorphous SiO₂/largely crystalline HfO₂ with an oxide layer of 75% P and 25% Ba", "family": "dipole layers between amorphous silica and largely crystalline hafnia", "design": {"dopant": "P", "codopant": "Ba", "share": 25}, "added_cations_1e14_per_cm2": {"Ba": 1.81, "P": 5.44}, "method": "Learned potentials made this structure. NEP89 quenched the two films, and PET-MAD relaxed them, and then, with every mass set to 25 u, melted the middle of the stack at 5000 K, held it at 3200 K for 4.5 ps, cooled it to 1400 K in 9 ps and then to 100 K, and relaxed it. r²SCAN at 500 eV (PAW, Γ point, dipole correction) then relaxed it for up to 12 steps, towards 0.12 eV/Å. Atoms tagged 0 stayed where the potentials put them, and those tagged 2 moved as one body. The undoped stacks' and crystalline oxides' values were calculated beforehand in the DFT code, with the same PAW files. A threshold shift is the vacuum step of a blank, which is the same stack with a layer of HfO₂, less this stack's. In trials with P alone, no chain of bonds joined the silica to the hafnia in 3 of 16 cells. The shift of such a cell is that of two separate faces with the oxide between them, and not of a bonded gate stack.", "check_against_measurements": "This method missed its check: for six elements, differences between mean shifts were 0.32 V off, where 0.25 was allowed and predicting no change gives 0.44. That supports a large change's direction, and not its size. The other quantities are unchecked. No measured shift was compared for Ba. No measured shift was compared for P.", "limits": "There is no silicon channel, gate metal or fixed charge, and the layer was put at the interface by hand. The potentials have no explicit long-range electrostatics. PET-MAD's energies favour large dipoles more than r²SCAN's do, so it probably exaggerates differences between layers. The slab's free faces can set its gap. The melt's height is fixed by an assumed volume for each oxide, which the added thickness mostly repeats.", "note": "This is one small glass. Its step scatters from glass to glass by 0.6 to 1.2 V, depending on the layer, so only the mean of many is a prediction. A state's shares are as the DFT code divides it among the atoms, and another division would give other shares.", "zero_of_the_shifts": "The blank only adds HfO₂ to HfO₂, which should shift nothing, yet its vacuum step lies 0.26 ± 0.05 V from that of the stack with no layer, for an unknown cause. So the zero of these shifts is unsure by about that much, and those from the blank were mostly more negative than the measured ones.", "threshold_shift_of_all_cells_V": {"mean": -0.817, "standard_error": 0.097, "cells": 127, "mean_from_the_stack_with_no_layer": -0.553}, "r2SCAN": {"vacuum_step_hafnia_less_silica_eV": -1.07, "slab_gap_eV": 3.595, "highest_filled_state_shares": {"Si": 0.04, "O": 0.94, "Hf": 0.0, "P": 0.01, "Ba": 0.02}, "lowest_empty_state_shares": {"Si": 0.0, "O": 0.37, "Hf": 0.63, "P": 0.0, "Ba": 0.0}, "threshold_shift_V": 0.674, "largest_force_left_eV_per_angstrom": 0.232, "dopants": {"Ba": {"effective_coordination_number": 4.59, "oxygen_bond_angstrom": 2.638, "share_of_its_oxygens_on_Si": 0.56, "share_of_its_oxygens_on_Hf": 0.33}, "P": {"effective_coordination_number": 3.92, "oxygen_bond_angstrom": 1.536, "share_of_its_oxygens_on_Si": 0.25, "share_of_its_oxygens_on_Hf": 0.67}}, "Si_O_Si_bridges": 43, "oxygens_on_one_Si": 11, "O_O_bonds": 0}, "structure_from_the_learned_potentials": {"cell_angstrom": [10.5, 10.5, 31.0], "elements": "Si O O Si Si Si Si O O Si Si O Si O O O O O O Si O O Si O O O O Si O Si O Si O O O O O O Si O O O Si O Si O Si Si O Si O Si Si O O Si O O O O O O O Si O Si O O O O O O O O O O Hf O O O O O O Hf Hf O Hf Hf Hf Hf O Hf O O Hf Hf Hf O O O O O O Hf Hf O O O O O O O Hf O O Hf O O O O O Hf O Hf O O O O O O O Hf O Hf O Hf Hf O O O Hf O Hf Hf P Ba O O O P O O O O O O O O O O O P O P P Ba P O O", "tags": "1110011111001010100011011001101010001010101110000111001010011011011101011112112112111111121112112111212211211121221112212111221212211211211122111111111111111111111111111", "positions_angstrom": [[0.701, 9.52, 13.533], [4.552, 5.438, 9.945], [3.54, 7.805, 10.433], [3.596, 3.694, 6.581], [5.059, 10.08, 8.401], [7.445, 3.601, 12.249], [3.522, 6.273, 10.879], [8.073, 9.586, 11.541], [3.762, 1.659, 13.169], [9.123, 8.062, 15.175], [6.963, 6.134, 8.169], [6.933, 4.547, 8.459], [9.554, 9.412, 10.834], [4.485, 0.013, 5.191], [7.664, 2.164, 12.785], [4.47, 0.942, 7.705], [1.446, 0.45, 13.459], [0.477, 1.61, 7.848], [4.698, 9.013, 7.253], [1.615, 8.083, 7.04], [5.914, 5.907, 14.376], [10.219, 5.742, 9.334], [4.222, 6.594, 6.534], [0.615, 3.884, 11.364], [8.008, 3.763, 10.709], [10.227, 4.294, 7.19], [6.672, 10.283, 8.568], [4.348, 9.049, 11.002], [3.934, 4.477, 14.348], [5.058, 1.201, 6.188], [8.381, 4.756, 13.059], [3.952, 9.093, 5.79], [10.06, 10.491, 9.722], [4.401, 7.62, 5.254], [2.312, 8.982, 5.831], [0.42, 6.954, 6.968], [4.087, 6.136, 12.377], [8.428, 6.353, 7.466], [4.463, 3.842, 9.665], [5.656, 6.439, 7.277], [0.201, 9.172, 12.023], [4.059, 3.789, 8.129], [2.696, 0.802, 12.388], [3.326, 3.407, 10.723], [7.229, 3.275, 9.384], [4.502, 2.638, 5.737], [7.608, 0.792, 7.669], [0.862, 3.185, 7.665], [8.03, 2.126, 8.54], [7.411, 8.085, 10.729], [9.91, 9.331, 14.535], [0.448, 5.403, 10.73], [9.959, 5.845, 7.707], [2.048, 3.235, 6.565], [9.016, 8.087, 10.06], [10.395, 0.1, 8.102], [6.813, 7.164, 9.45], [1.39, 3.783, 9.092], [3.802, 5.15, 5.933], [4.338, 10.102, 9.795], [3.464, 9.848, 12.112], [8.996, 0.065, 7.24], [1.842, 1.485, 11.12], [4.987, 5.136, 13.285], [0.916, 9.347, 7.841], [1.766, 3.03, 10.571], [5.732, 2.841, 9.872], [5.873, 8.652, 11.358], [6.688, 1.162, 6.353], [1.942, 5.972, 10.763], [2.917, 7.122, 7.449], [10.079, 6.188, 11.92], [3.594, 7.604, 22.249], [9.071, 7.517, 21.983], [7.026, 6.598, 19.958], [6.773, 0.292, 25.809], [2.882, 1.832, 20.002], [0.628, 1.488, 16.527], [8.702, 6.068, 24.169], [1.85, 5.473, 18.925], [1.516, 3.463, 21.105], [9.967, 4.028, 23.428], [2.711, 4.713, 16.729], [7.875, 1.914, 19.65], [0.556, 7.025, 17.914], [8.147, 4.094, 19.7], [10.368, 3.994, 19.706], [5.349, 6.892, 21.1], [0.242, 2.352, 22.462], [5.3, 5.868, 24.679], [9.586, 9.886, 21.076], [5.601, 2.334, 22.889], [9.794, 5.46, 18.284], [3.613, 9.459, 24.637], [5.703, 10.317, 20.983], [10.317, 5.987, 22.868], [7.639, 7.646, 23.463], [3.957, 0.001, 21.917], [7.867, 8.132, 18.114], [7.415, 10.322, 19.752], [6.685, 4.869, 25.653], [0.294, 5.722, 20.892], [0.405, 7.569, 23.933], [5.533, 9.91, 24.619], [2.165, 6.769, 20.802], [6.684, 8.542, 21.728], [7.446, 2.734, 23.719], [6.173, 6.211, 22.839], [4.877, 8.555, 19.915], [3.794, 5.476, 21.016], [2.025, 2.531, 23.554], [9.564, 2.446, 20.843], [2.777, 0.603, 23.381], [6.098, 7.938, 24.789], [10.129, 8.162, 19.216], [3.898, 9.464, 18.412], [4.004, 2.607, 21.57], [6.418, 0.324, 23.002], [4.658, 4.155, 23.656], [6.435, 6.646, 16.904], [3.546, 6.599, 25.181], [2.982, 4.102, 22.508], [9.792, 7.316, 16.39], [0.862, 9.695, 19.99], [8.581, 9.325, 24.08], [9.925, 0.86, 23.524], [4.588, 0.61, 19.346], [8.937, 2.455, 25.758], [1.15, 8.331, 21.544], [1.873, 5.694, 23.146], [4.493, 1.345, 24.205], [8.272, 8.525, 20.169], [7.48, 4.172, 16.885], [8.215, 0.984, 24.639], [2.251, 8.096, 19.214], [10.234, 9.293, 22.904], [8.339, 4.111, 24.854], [2.294, 0.148, 18.889], [1.487, 0.826, 21.391], [6.463, 1.875, 21.059], [2.496, 7.727, 23.937], [1.491, 9.658, 23.685], [7.795, 5.501, 18.363], [4.686, 5.561, 15.927], [3.124, 4.821, 18.207], [6.37, 0.378, 13.53], [3.451, 3.487, 18.875], [4.285, 5.818, 18.199], [8.984, 6.96, 13.982], [0.103, 1.633, 17.904], [1.124, 2.473, 18.821], [5.139, 3.614, 16.623], [3.811, 7.39, 15.371], [9.391, 2.579, 18.126], [1.788, 7.878, 16.638], [6.604, 2.238, 18.156], [10.188, 0.345, 18.639], [7.594, 8.564, 15.656], [6.754, 1.96, 15.665], [3.278, 9.734, 16.173], [1.894, 8.57, 14.245], [8.744, 6.184, 12.681], [5.915, 4.178, 12.362], [2.728, 8.431, 15.571], [6.829, 8.139, 16.997], [2.936, 2.247, 15.459], [6.528, 2.934, 16.766], [7.624, 6.861, 11.918], [5.657, 9.063, 17.204]]}, "structure_after_r2SCAN": {"cell_angstrom": [10.5, 10.5, 31.0], "elements": "Si O O Si Si Si Si O O Si Si O Si O O O O O O Si O O Si O O O O Si O Si O Si O O O O O O Si O O O Si O Si O Si Si O Si O Si Si O O Si O O O O O O O Si O Si O O O O O O O O O O Hf O O O O O O Hf Hf O Hf Hf Hf Hf O Hf O O Hf Hf Hf O O O O O O Hf Hf O O O O O O O Hf O O Hf O O O O O Hf O Hf O O O O O O O Hf O Hf O Hf Hf O O O Hf O Hf Hf P Ba O O O P O O O O O O O O O O O P O P P Ba P O O", "tags": "1110011111001010100011011001101010001010101110000111001010011011011101011112112112111111121112112111212211211121221112212111221212211211211122111111111111111111111111111", "positions_angstrom": [[0.568, 9.47, 13.443], [4.531, 5.421, 9.934], [3.522, 7.804, 10.319], [3.596, 3.694, 6.581], [5.059, 10.08, 8.401], [7.456, 3.623, 12.234], [3.52, 6.294, 10.841], [8.022, 9.575, 11.488], [3.668, 1.607, 13.12], [8.842, 8.274, 15.052], [6.963, 6.134, 8.169], [6.933, 4.547, 8.459], [9.494, 9.397, 10.771], [4.485, 0.013, 5.191], [7.693, 2.183, 12.749], [4.47, 0.942, 7.705], [1.372, 0.372, 13.39], [0.477, 1.61, 7.848], [4.698, 9.013, 7.253], [1.615, 8.083, 7.04], [5.888, 5.899, 14.371], [10.226, 5.749, 9.344], [4.222, 6.594, 6.534], [0.632, 3.891, 11.38], [8.022, 3.793, 10.696], [10.227, 4.294, 7.19], [6.672, 10.283, 8.568], [4.316, 9.024, 10.96], [3.888, 4.508, 14.215], [5.058, 1.201, 6.188], [8.37, 4.78, 13.077], [3.952, 9.093, 5.79], [10.027, 10.5, 9.704], [4.401, 7.62, 5.254], [2.312, 8.982, 5.831], [0.42, 6.954, 6.968], [4.141, 6.231, 12.322], [8.428, 6.353, 7.466], [4.46, 3.827, 9.664], [5.656, 6.439, 7.277], [0.147, 9.113, 11.925], [4.059, 3.789, 8.129], [2.627, 0.729, 12.326], [3.323, 3.373, 10.72], [7.234, 3.279, 9.382], [4.502, 2.638, 5.737], [7.608, 0.792, 7.669], [0.862, 3.185, 7.665], [8.03, 2.126, 8.54], [7.371, 8.08, 10.704], [9.703, 9.462, 14.361], [0.441, 5.418, 10.75], [9.959, 5.845, 7.707], [2.048, 3.235, 6.565], [8.966, 8.076, 10.002], [10.395, 0.1, 8.102], [6.767, 7.156, 9.441], [1.39, 3.783, 9.092], [3.802, 5.15, 5.933], [4.344, 10.125, 9.799], [3.388, 9.782, 12.063], [8.996, 0.065, 7.24], [1.794, 1.462, 11.07], [4.992, 5.187, 13.225], [0.916, 9.347, 7.841], [1.758, 3.023, 10.557], [5.738, 2.836, 9.87], [5.828, 8.623, 11.343], [6.688, 1.162, 6.353], [1.937, 5.981, 10.804], [2.917, 7.122, 7.449], [10.064, 6.197, 11.95], [3.271, 7.808, 22.104], [8.734, 7.73, 21.832], [6.72, 6.832, 19.795], [6.435, 0.506, 25.651], [2.587, 1.941, 19.879], [0.266, 1.585, 16.43], [8.365, 6.282, 24.01], [1.567, 5.556, 18.758], [1.161, 3.712, 20.978], [9.629, 4.242, 23.269], [2.525, 4.686, 16.608], [7.625, 2.044, 19.519], [0.198, 7.172, 17.79], [7.713, 4.242, 19.544], [10.103, 4.199, 19.545], [5.011, 7.084, 20.962], [-0.087, 2.573, 22.32], [4.963, 6.082, 24.52], [9.225, 10.111, 20.951], [5.268, 2.544, 22.715], [9.406, 5.668, 18.148], [3.276, 9.674, 24.478], [5.362, 10.518, 20.808], [9.98, 6.202, 22.711], [7.302, 7.86, 23.304], [3.592, 0.245, 21.719], [7.478, 8.572, 17.955], [7.064, 10.508, 19.65], [6.347, 5.084, 25.494], [-0.024, 5.976, 20.705], [0.067, 7.783, 23.774], [5.195, 10.125, 24.46], [1.839, 6.972, 20.62], [6.301, 8.737, 21.582], [7.109, 2.949, 23.561], [5.852, 6.404, 22.685], [4.484, 8.687, 19.742], [3.461, 5.683, 20.869], [1.687, 2.745, 23.395], [9.248, 2.716, 20.694], [2.439, 0.817, 23.223], [5.761, 8.153, 24.63], [9.76, 8.403, 19.075], [3.525, 9.586, 18.234], [3.662, 2.806, 21.441], [6.08, 0.538, 22.843], [4.321, 4.369, 23.497], [6.162, 6.906, 16.816], [3.209, 6.814, 25.022], [2.645, 4.312, 22.357], [9.448, 7.761, 16.404], [0.463, 9.897, 19.834], [8.244, 9.54, 23.922], [9.588, 1.074, 23.366], [4.246, 0.763, 19.171], [8.6, 2.669, 25.6], [0.848, 8.559, 21.361], [1.536, 5.908, 22.988], [4.156, 1.56, 24.047], [7.933, 8.722, 19.995], [6.65, 4.434, 16.797], [7.877, 1.198, 24.481], [1.844, 8.208, 18.947], [9.898, 9.512, 22.759], [8.001, 4.325, 24.695], [1.924, 0.284, 18.754], [1.126, 1.049, 21.248], [6.15, 2.067, 20.891], [2.159, 7.941, 23.778], [1.154, 9.872, 23.526], [7.394, 5.646, 18.275], [4.652, 5.438, 15.89], [2.858, 4.88, 18.077], [6.212, 0.486, 13.444], [3.172, 3.597, 18.84], [4.074, 5.824, 18.07], [8.903, 7.012, 13.992], [-0.247, 1.876, 17.78], [0.82, 2.652, 18.686], [4.647, 3.26, 16.427], [3.667, 7.263, 15.252], [9.114, 2.924, 17.942], [1.447, 7.152, 16.261], [6.384, 2.254, 17.99], [9.708, 0.688, 18.614], [7.274, 8.757, 15.436], [6.719, 2.127, 15.513], [2.642, 9.333, 16.299], [1.648, 8.402, 14.138], [8.714, 6.211, 12.688], [5.924, 4.206, 12.326], [2.402, 8.049, 15.48], [6.494, 8.411, 16.817], [2.352, 2.567, 15.07], [6.131, 2.916, 16.626], [7.602, 6.851, 11.89], [5.273, 9.301, 16.93]]}, "run_times": ["melt and quench of 2 cells with the learned potential PET-MAD, 64 runs (169 atoms): 2,009 to 7,471 s each on 4 vCPUs (AMD EPYC, Intel Xeon).", "r²SCAN relaxation, 128 runs (169 atoms): 152 to 1,384 s each on 16 vCPUs (AMD EPYC, Intel Xeon).", "HSE06 single point, 4 runs (169 atoms): 619 to 763 s each on 16 vCPUs (AMD EPYC)."]}